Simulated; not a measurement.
{"step": "Al(N(CH3)2)F2* → AlF2* + N(CH3)2*", "face": "NiAl(110)", "about": "Part of a network of reactions for the thermal atomic layer deposition of NiAl on itself. The slab was cut from the crystal at rev-vdW-DF2's lattice (a = 2.881 Å), and is 6.2 Å thick, with its lowest 50% of atoms held and Al and Ni outermost. In rev-vdW-DF2 it had the lowest surface energy of 8 endings of 5 low-index faces that aren't polar, each in its smallest cell, at chemical potentials midway between those of the film's equilibria with its two neighbouring solids. In rev-vdW-DF2's tests of this slab with Cl, CO and an adatom, a finer k-mesh than the energies' moved an energy of adsorption by up to 0.02 eV (1.2%), a wider cell (where the site was the same) by 0.01 eV (1.1%), and more held layers by 0.04 eV (2.9%), where the percentages are of those energies' mean size.", "method": "Plane-wave PAW DFT in our DFT code. rev-vdW-DF2 made the structures and vibrations, from starts that learned potentials proposed, and r²SCAN+rVV10, optB88-vdW and RPBE are single points on those structures. optB88-vdW is close kin to rev-vdW-DF2, so their agreement shows little, and RPBE has no dispersion, so it binds large fragments too weakly. A star marks what is adsorbed. Each fragment is alone in its cell on a clean face, where a film that grows is crowded and rough. Energies are electronic, with no zero-point energy unless they say so. The slab is Al32Ni32, with its lowest 32 atoms held, in a cell of 0.94 nm² by 22.5 Å, with a dipole correction. Its k-mesh is 2×2 shifted for structures and 3×3 for energies, which are extrapolated from a Gaussian smearing of 0.2 eV. Each energy had a search for lower electronic states. rev-vdW-DF2's also tested for a magnet, and the other methods have spin only where it found one. Wavenumbers are with the slab held still, so by the reduced mass the stretch of a bond to one of its atoms is too low, by up to about half where that atom is much the lighter. Reactants and products are each at their lowest found, and apart, from runs that aren't among those timed here. Free molecules and solids were relaxed in rev-vdW-DF2 too, in cells and meshes of their own, and each method has one cutoff for them and the slab. Atoms count as bonded within 1.22 times the sum of their covalent radii plus 0.1 Å, and hollows of different stacking aren't told apart.", "search": "The learned potential PET-MAD began 18 scans and 40 guesses with the bonds half made, and refined the lowest, which it also tried at 24 other places. Another learned potential climbed from 32 copies of the lowest tops. DFT tried 3 of the lowest paths, and a lower one may exist. Moves between sites and conformers are taken to be faster than the step. One calculator jumped between all these structures, which is the likely cause of any warning on its trajectory's energy.", "known_errors": ["Against 15 barriers of small molecules on Ru, Rh, Ir and NiAl, derived from measurements (three are those of functionals that match molecular beams, one of them RPBE), the mean absolute error was 0.41 eV (46% of the mean size) in rev-vdW-DF2, 0.50 (55%) in r²SCAN+rVV10, 0.35 (39%) in optB88-vdW and 0.16 (18%) in RPBE. On average rev-vdW-DF2 put the 7 from the gas 0.56 eV (77%) too low, the 5 splittings on the surface 0.29 eV (31%) too low and the 3 recombinations 0.28 eV (22%) too high. In rev-vdW-DF2, 29 differences between them of over 0.2 eV (0.87 on average) were 58% off, and 86% had the right sign. So rev-vdW-DF2 missed our pass mark (0.2 eV and 25%, with differences under 50% off and 85% right in sign). RPBE met it. Trends between faces are barely tested. No measured case had a halogen, a precursor or a large ligand, or was on Mo or a silicide.", "In all 26 whole reactions that were checked against tabulated enthalpies (of metal halides, carbonyls and RuO₄), all four methods put the way from the gaseous precursor to the film too far uphill, by a mean 1.6 to 1.9 eV a molecule (47% to 57% of the mean size). Their spread doesn't show this error, and how it's shared among the steps is unknown.", "A random 162 steps were searched again on PET-MAD alone, about three times as hard and from another seed. In rev-vdW-DF2 its top was over 0.1 eV lower (about 14% of a typical barrier) in 24, and that much higher in 11. Only 10 of the lower ones were converged saddles that lead to the products, and those were at most 0.5 eV lower.", "As a test of the program alone, VASP made r²SCAN+rVV10 single points on the same structures for 1099 steps of smaller fragments without spin. Its barriers differed from our DFT code's by a mean 0.004 eV (0.6% of their mean size), and by at most 0.03."], "outcome": "The top is a saddle that was converged on DFT's forces, with a negative curvature along its mode. DFT relaxations from its two sides gave the structures before and after it. Those could stop at 0.05 eV/Å, so either may be a shelf and no true minimum.", "top_above_the_reactants_eV": {"rev-vdW-DF2": 0.97, "r²SCAN+rVV10": 1.11, "optB88-vdW": 0.99, "RPBE": 0.88, "range": "0.23 eV, 23% of their mean size (0.14 eV without RPBE)"}, "top_above_the_free_molecule_eV": {"rev-vdW-DF2": -1.32, "r²SCAN+rVV10": -1.49, "optB88-vdW": -1.38, "RPBE": -0.26, "range": "1.23 eV, 111% of their mean size (0.17 eV without RPBE)", "signs": "agree"}, "reaction_energy_eV": {"rev-vdW-DF2": 0.83, "r²SCAN+rVV10": 0.91, "optB88-vdW": 0.87, "RPBE": 0.81, "range": "0.10 eV, 12% of their mean size (0.08 eV without RPBE)", "signs": "agree"}, "rates": {"about": "By transition-state theory, at kT/h over the highest in free energy of the top and the two sides, with no tunnelling, diffusion or count of equivalent paths. Where two fragments meet, a constant is per site, and is to be multiplied by both coverages. The adsorbate's atoms vibrate harmonically on a rigid slab, with imaginary modes and those under 50 cm⁻¹ raised to that, which understates the entropy of what is loosely bound.", "°C": [200, 300, 400], "forward": {"rev-vdW-DF2_zero_point_change_to_the_top_eV": -0.06, "rev-vdW-DF2_prefactor_over_the_top_at_300_°C_per_s": "2.6e+13", "log10_rate_constant_per_s": {"rev-vdW-DF2": [3.6, 5.4, 6.6], "r²SCAN+rVV10": [2.2, 4.2, 5.6], "optB88-vdW": [3.4, 5.2, 6.5], "RPBE": [4.6, 6.2, 7.3], "range": [2.4, 2.0, 1.7], "range_without_RPBE": [1.4, 1.2, 1.0]}}, "backward": {"rev-vdW-DF2_zero_point_change_to_the_top_eV": -0.01, "rev-vdW-DF2_prefactor_over_the_top_at_300_°C_per_s": "6.3e+12", "log10_rate_constant_per_s": {"rev-vdW-DF2": [11.3, 11.6, 11.8], "r²SCAN+rVV10": [10.8, 11.1, 11.4], "optB88-vdW": [11.6, 11.8, 12.0], "RPBE": [12.2, 12.3, 12.4], "range": [1.4, 1.2, 1.0], "range_without_RPBE": [0.8, 0.7, 0.6]}}, "from_the_gas": {"about": "Of an ideal gas that is trapped at every collision, and then either leaves or takes this step, on 15 sites a nm².", "collisions_per_site_and_s_at_10_Pa": [7700.0, 7000.0, 6500.0], "log10_chance_per_collision": {"rev-vdW-DF2": [0.0, 0.0, 0.0], "r²SCAN+rVV10": [0.0, 0.0, 0.0], "optB88-vdW": [0.0, 0.0, 0.0], "RPBE": [-2.4, -2.8, -3.0], "range": [2.4, 2.8, 3.0], "range_without_RPBE": [0.0, 0.0, 0.0]}}}, "in_rev-vdW-DF2": {"apart": {"Al(N(CH3)2)F2*": "Al to 2 Al and 1 Ni; N to 1 Al; F to 1 Al", "AlF2*": "Al to 2 Al and 2 Ni; F to 1 Al", "N(CH3)2*": "N to 2 Al"}, "along_the_path": {"before": {"eV_against_the_top_on_the_structures_mesh": -0.44, "parting_Al1–N6_Å": 2.0, "bonded": "Al to 3 Al and 1 Ni; N to 1 Al; F to 1 Al"}, "top": {"eV_against_the_top_on_the_structures_mesh": 0.0, "parting_Al1–N6_Å": 3.07, "bonded": "Al to 2 Al and 2 Ni; N to 1 Al; F to 1 Al"}, "after": {"eV_against_the_top_on_the_structures_mesh": -0.01, "parting_Al1–N6_Å": 3.61, "bonded": "Al to 2 Al and 2 Ni; N to 1 Al; F to 1 Al"}}, "at_the_top": {"bonds_to_the_slab_Å": {"Al1–Ni(s)": [2.4, 2.49], "Al1–Al(s)": [2.76, 2.87], "N6–Al(s)": [1.88], "F11–Al(s)": [1.94]}, "own_bonds_Å": {"C2–N6": 1.46, "N6–C7": 1.46, "Al1–F11": 1.81, "Al1–F12": 1.66}, "bader_charge_e": -0.52, "bader_charges_e": {"Al1": 1.95, "C2": 0.32, "N6": -1.31, "C7": 0.32, "F11": -0.95, "F12": -0.87}, "work_function_eV": {"clean": 4.89, "with_it": 4.99}, "d_band_centre_of_the_bonded_atoms_when_clean_eV": -1.53, "largest_move_of_a_slab_atom_Å": 0.35, "wavenumbers_cm-1": "57i 64 73 88 103 130 150 157 196 219 229 239 261 303 325 491 515 804 915 1027 1061 1100 1129 1212 1379 1400 1405 1419 1430 1451 2859 2862 2910 2924 2952 2965", "structure_Å": "Al1 0.00 0.00 1.85; C2 1.25 -3.26 2.99; H3 2.15 -3.12 2.38; H4 1.29 -2.55 3.84; H5 1.28 -4.29 3.40; N6 0.05 -3.05 2.19; C7 -1.15 -3.18 3.01; H8 -2.05 -2.98 2.41; H9 -1.12 -2.46 3.86; H10 -1.24 -4.19 3.44; F11 -1.44 1.07 2.06; F12 0.65 -0.17 3.37; Al(s) 1.81 -1.11 -0.09; Al(s) -1.71 1.35 0.15; Ni(s) -0.72 -1.01 -0.21; Ni(s) 0.87 1.20 -0.15; Al(s) 0.04 -3.39 0.34"}}, "notes": ["No barrier was sought between the gas and its adsorbed state."], "run_times": ["a search for a fragment's poses with the learned potential PET-MAD (76 atoms): 621 s on 16 vCPUs (AMD EPYC).", "a search for a step's saddles with the learned potential PET-MAD (76 atoms): 833 s on 16 vCPUs (AMD EPYC).", "rev-vdW-DF2 search for a saddle and its ends in our DFT code, with the learned potential PET-MAD choosing the steps, 2 runs (76 atoms): 306 to 1,919 s each on 16 vCPUs (AMD EPYC).", "rev-vdW-DF2 relaxation of a slab in our DFT code (64 atoms): 23 s on 16 vCPUs (AMD EPYC).", "rev-vdW-DF2 single point on a slab in our DFT code, with a search for lower electronic states, 3 runs (64 to 76 atoms): 11 to 206 s each on 16 vCPUs (AMD EPYC).", "r²SCAN+rVV10 single point on a slab in our DFT code, with a search for lower electronic states, 2 runs (64 to 76 atoms): 71 to 111 s each on 16 vCPUs (AMD EPYC).", "optB88-vdW single point on a slab in our DFT code, with a search for lower electronic states, 2 runs (64 to 76 atoms): 18 to 58 s each on 16 vCPUs (AMD EPYC).", "RPBE single point on a slab in our DFT code, with a search for lower electronic states, 2 runs (64 to 76 atoms): 17 to 34 s each on 16 vCPUs (AMD EPYC).", "searches for saddles and their ends with a learned potential, and not DFT (76 atoms): 41 s on one shared H100.", "rev-vdW-DF2 force constants of an adsorbate by finite differences in our DFT code, 2 runs (76 atoms): 479 to 489 s each on 16 vCPUs (AMD EPYC)."]}